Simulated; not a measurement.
{"conductor": "RuAl (CsCl type)", "boundary": "Σ3 (112)[1-10] symmetric tilt boundary", "disorientation_deg": 60.0, "guest": "Ta in place of Ru", "series": ["The resistance that guests add to the Σ3 (112)[1-10] symmetric tilt boundary of RuAl (CsCl type)", "The resistance that Ta adds to conductors' grain boundaries"], "method": "Landauer transmission at zero bias between two semi-infinite perfect crystals, from plane-wave PAW DFT in our DFT code, in r²SCAN, PBEsol and LAK (the meta-GGA of Lebeda, Aschebrock and Kümmel), all on one structure. The junction's potential comes from a slab of 78 atoms, with about 15 Å or more of each crystal, k-points that span 38 Å or more, a Gaussian smearing of 0.1 eV and no search for lower electronic states. Each crystal's potential comes from a bulk run of its own. The plane waves fade out smoothly around 450 eV in r²SCAN, 360 eV in PBEsol and 570 eV in LAK. The conductance per area, G, is averaged over the electrons' energies at 300 K, with the atoms at rest, and is summed over 730 inequivalent k-points in r²SCAN, which the program refined. With G₁ and G₂ the perfect crystals' ballistic conductances, the specific resistance is 1/G − (1/G₁ + 1/G₂)/2, a formula that takes the arriving electrons' directions to be randomised. 1 fΩ m² is 10⁻¹⁵ Ω m². Those sizes and methods are of the cell with 4.59 guests per nm². The clean boundary has the same cutoffs, in its own repeat.", "structure_found_by": "The clean boundary is flat, ordered and at 0 K. 1,492 trials on interatomic potentials, ranked by the learned potential PET-MAD, proposed its forms, at the crystal's own composition. r²SCAN relaxed the best in a periodic bicrystal, whose boundaries are about 14 Å apart, and this is the lowest that ended soundly, or the simplest that ties with it. It was then set between two perfect crystals at r²SCAN's lattice, which were held at the offset of that bicrystal's grains, and r²SCAN relaxed the 18 Å between them again, in a slab with about 7 Å or more of each. At 1.15 guests per nm², a learned potential proposed the guest's sites, r²SCAN relaxed 3 of them, and the lowest sound one was taken. Each denser cell starts from that site in a smaller repeat, with no new search, so it needn't be the lowest form at its coverage, and whether it would form wasn't calculated. Every cell was relaxed as a bicrystal with guests at one of its two boundaries, whose grains could part and slide, and then between perfect crystals as the clean one was. The guests are an ordered array, and not a random one. The dilute guest had no moment over 0.1 μB, so no cell has spin.", "tests": "On 15 ordered grain boundaries in 11 conductors, 25 Å of each crystal in the slab changed the resistance by at most 0.5%. Relaxing a region about 10 Å thicker around each of those boundaries changed its resistance by at most 2%. As a second code, SIESTA with TBtrans repeated 200 of our smaller ordered boundaries in PBEsol, on the same structures and by the same formula. Of those, 95 had a guest, and 183 were drawn at random. It gave no result on 2 more. Our DFT code's whole resistance differed from SIESTA's by a median 1.3%, and by at most 20%. In seven null tests, in which the guest was the host's own atom in a shaken supercell, the resistance came within 1.5% of the clean boundary's, and our margin for a real change is twice that. Without the refined run, what the guests add in the main method moved by a median 0.2% of the clean boundary's resistance, and by at most 3%, in 51 cells of 19 cases. A null test at copper's coherent twin was then 3.6% off, so without that run the margin is 7% at a boundary that reflects under a tenth.", "lab_check": "We found no usable measurement of what a known amount of an impurity adds to a boundary's resistance. On elemental metals' clean boundaries this method missed its lab check, as in earlier studies, since real polycrystals resisted up to several times as much.", "the_dilute_site": {"about": "In r²SCAN, PBEsol and RPBE, on r²SCAN's structures, scaled to each method's lattice, at a fixed length and at 0 K. A negative energy favours the boundary over the guest's lowest such site in the bulk. In 20 tests, twice the area moved such an energy by about 0.04 eV on average (3 to 6% of the mean size), and by 0.2 eV at most. The lab check above isn't of these energies.", "sort": "in place of Ru", "distance_from_the_boundary's_plane_A": 1.16, "segregation_energy_eV": {"r²SCAN": -0.72, "PBEsol": -0.74, "RPBE": -0.68}}, "by_coverage": [{"guests_per_nm2": 1.15, "guests'_spacing_along_their_rows_and_between_those_A": [9.9, 8.8], "doubts": ["Some of these results are doubtful; see the notes after them."], "results": {"r²SCAN": {"specific_resistance_fOhm_m2": 0.876, "conductance_per_fOhm_m2": 0.6208, "perfect_crystal's_ballistic_conductance_per_fOhm_m2": 1.36, "percent_of_channels_reflected": 54.4, "program's_estimate_of_the_k_sum's_error_in_the_conductance_percent": 0.8}, "PBEsol": {"specific_resistance_fOhm_m2": 0.843, "conductance_per_fOhm_m2": 0.6347, "perfect_crystal's_ballistic_conductance_per_fOhm_m2": 1.36, "percent_of_channels_reflected": 53.5, "program's_estimate_of_the_k_sum's_error_in_the_conductance_percent": 0.8}, "LAK": {"specific_resistance_fOhm_m2": 0.923, "conductance_per_fOhm_m2": 0.6038, "perfect_crystal's_ballistic_conductance_per_fOhm_m2": 1.36, "percent_of_channels_reflected": 55.7, "program's_estimate_of_the_k_sum's_error_in_the_conductance_percent": 0.7}}, "clean_boundary's_specific_resistance_fOhm_m2": {"r²SCAN": 0.655, "PBEsol": 0.622, "LAK": 0.697}, "added_resistance_fOhm_m2": {"r²SCAN": 0.221, "PBEsol": 0.221, "LAK": 0.226}, "added_as_percent_of_the_clean": {"r²SCAN": 34, "PBEsol": 36, "LAK": 32}, "agreement": "All 3 methods with a value have it raise the resistance, by 32% to 36%.", "in_r²SCAN": {"guest's_neighbours_within_1.25_times_its_shortest_bonds_A": {"Ru": [2.47, 2.71, 2.71, 2.88, 2.93, 2.93], "Al": [2.68, 2.8, 2.82, 2.82, 2.85, 2.85, 2.88]}, "widening_over_the_clean_boundary_A": 0.03, "grains'_slide_from_the_start_A": 0.17, "largest_change_in_a_distance_under_3.5_A_from_the_start_A": 0.07, "guest's_Bader_charge_e": 0.88}, "notes_on_the_results": {"doubts": ["In r²SCAN and PBEsol and LAK this cell or the clean one lacks the second, refined self-consistent run, so their difference is less sure."]}}, {"guests_per_nm2": 2.29, "guests'_spacing_along_their_rows_and_between_those_A": [6.7, 6.5], "doubts": ["Some of these results are doubtful; see the notes after them."], "results": {"r²SCAN": {"specific_resistance_fOhm_m2": 1.08, "conductance_per_fOhm_m2": 0.553, "perfect_crystal's_ballistic_conductance_per_fOhm_m2": 1.37, "percent_of_channels_reflected": 59.6, "program's_estimate_of_the_k_sum's_error_in_the_conductance_percent": 0.7}, "PBEsol": {"specific_resistance_fOhm_m2": 1.06, "conductance_per_fOhm_m2": 0.5584, "perfect_crystal's_ballistic_conductance_per_fOhm_m2": 1.37, "percent_of_channels_reflected": 59.2, "program's_estimate_of_the_k_sum's_error_in_the_conductance_percent": 0.8}, "LAK": {"specific_resistance_fOhm_m2": 1.11, "conductance_per_fOhm_m2": 0.5427, "perfect_crystal's_ballistic_conductance_per_fOhm_m2": 1.37, "percent_of_channels_reflected": 60.3, "program's_estimate_of_the_k_sum's_error_in_the_conductance_percent": 0.7}}, "clean_boundary's_specific_resistance_fOhm_m2": {"r²SCAN": 0.655, "PBEsol": 0.622, "LAK": 0.697}, "added_resistance_fOhm_m2": {"r²SCAN": 0.422, "PBEsol": 0.438, "LAK": 0.414}, "added_as_percent_of_the_clean": {"r²SCAN": 64, "PBEsol": 70, "LAK": 59}, "agreement": "All 3 methods with a value have it raise the resistance, by 59% to 70%.", "in_r²SCAN": {"guest's_neighbours_within_1.25_times_its_shortest_bonds_A": {"Ru": [2.47, 2.69, 2.69, 2.88, 2.88, 3.02], "Al": [2.7, 2.77, 2.82, 2.82, 2.85, 2.85, 2.86]}, "widening_over_the_clean_boundary_A": 0.06, "grains'_slide_from_the_start_A": 0.42, "largest_change_in_a_distance_under_3.5_A_from_the_start_A": 0.31, "guest's_Bader_charge_e": 0.9}, "notes_on_the_results": {"doubts": ["From its start at the searched site the grains slid by 0.4 Å, and neighbours' distances changed by up to 0.3 Å. So the boundary has changed its form, and the added resistance includes that.", "In r²SCAN and PBEsol and LAK this cell or the clean one lacks the second, refined self-consistent run, so their difference is less sure."]}}, {"guests_per_nm2": 4.59, "guests'_spacing_along_their_rows_and_between_those_A": [4.2, 5.2], "doubts": ["Some of these results are doubtful; see the notes after them."], "results": {"r²SCAN": {"specific_resistance_fOhm_m2": 1.75, "conductance_per_fOhm_m2": 0.4029, "perfect_crystal's_ballistic_conductance_per_fOhm_m2": 1.37, "percent_of_channels_reflected": 70.5, "program's_estimate_of_the_k_sum's_error_in_the_conductance_percent": 0.8}, "PBEsol": {"specific_resistance_fOhm_m2": 1.71, "conductance_per_fOhm_m2": 0.4092, "perfect_crystal's_ballistic_conductance_per_fOhm_m2": 1.37, "percent_of_channels_reflected": 70.1, "program's_estimate_of_the_k_sum's_error_in_the_conductance_percent": 0.8}, "LAK": {"specific_resistance_fOhm_m2": 1.81, "conductance_per_fOhm_m2": 0.3932, "perfect_crystal's_ballistic_conductance_per_fOhm_m2": 1.36, "percent_of_channels_reflected": 71.2, "program's_estimate_of_the_k_sum's_error_in_the_conductance_percent": 0.7}}, "clean_boundary's_specific_resistance_fOhm_m2": {"r²SCAN": 0.655, "PBEsol": 0.622, "LAK": 0.697}, "added_resistance_fOhm_m2": {"r²SCAN": 1.09, "PBEsol": 1.09, "LAK": 1.11}, "added_as_percent_of_the_clean": {"r²SCAN": 167, "PBEsol": 175, "LAK": 160}, "agreement": "All 3 methods with a value have it raise the resistance, by 160% to 175%.", "in_r²SCAN": {"guest's_neighbours_within_1.25_times_its_shortest_bonds_A": {"Ru": [2.51, 2.59, 2.59, 2.78, 2.78], "Al": [2.59, 2.6, 2.84, 2.91, 2.91, 2.93, 2.93, 3.16]}, "widening_over_the_clean_boundary_A": 0.15, "grains'_slide_from_the_start_A": 1.02, "largest_change_in_a_distance_under_3.5_A_from_the_start_A": 0.52, "guest's_Bader_charge_e": 0.48}, "notes_on_the_results": {"doubts": ["From its start at the searched site the grains slid by 1.0 Å, and neighbours' distances changed by up to 0.5 Å. So the boundary has changed its form, and the added resistance includes that.", "In r²SCAN and PBEsol and LAK this cell or the clean one lacks the second, refined self-consistent run, so their difference is less sure."]}}], "the_boundary": {"about": "In r²SCAN, for the clean boundary in the periodic bicrystal. A bond joins unlike atoms within 3.23 Å. An atom is disturbed if its neighbours lie, as a root mean square, over a tenth of the shortest bond from their places in either grain.", "lattice_constants_A": [2.983, 2.983, 2.983], "energy_J_m2": 0.633, "excess_volume_A3_per_A2": 0.14, "repeat's_area_A2": 21.8, "the_boundary's_plane_is": "a mirror", "disturbed_atoms_per_nm2": 27.5, "net_bonds_missing_per_nm2": 9.2, "shortest_distances_A": {"bicrystal": {"Al–Al": 2.72, "Al–Ru": 2.53, "Ru–Ru": 2.51}, "bulk": {"Al–Al": 2.98, "Al–Ru": 2.58, "Ru–Ru": 2.98}}}, "structure_at_4.59_guests_per_nm2": {"guest's_place_among_the_atoms_between_counted_from_0": 13, "repeat_in_the_plane_A": [[4.2186, 0.0, 0.0], [0.0, 5.1668, 0.0]], "lower_crystal": {"fills_the_heights_below_A": 4.324, "vectors_A": [[4.2186, 0.0, 0.0], [0.0, 5.1668, 0.0], [-2.1093, 1.7223, 1.2178]], "atoms_A": [["Ru", 1.055, 3.478, 7.368], ["Al", 1.055, 4.34, 9.804]]}, "atoms_between_A": [["Al", 1.055, 2.599, 4.929], ["Ru", 1.055, 0.02, 4.928], ["Al", 3.164, 4.33, 6.159], ["Ru", 3.164, 1.741, 6.154], ["Ru", 1.055, 3.451, 7.356], ["Al", 1.055, 0.875, 7.372], ["Al", 3.164, 2.635, 8.598], ["Ru", 3.164, 0.034, 8.606], ["Al", 1.055, 4.344, 9.713], ["Ru", 1.055, 1.777, 9.842], ["Al", 3.164, 0.974, 10.9], ["Ru", 3.164, 3.583, 11.273], ["Al", 1.055, 2.328, 12.257], ["Ta", 1.055, 4.913, 12.493], ["Ru", 3.164, 0.833, 13.532], ["Al", 3.164, 3.388, 13.83], ["Ru", 1.055, 4.254, 14.915], ["Al", 1.055, 1.649, 15.012], ["Ru", 3.164, 2.51, 16.11], ["Al", 3.164, 5.106, 16.184], ["Ru", 1.055, 0.747, 17.38], ["Al", 1.055, 3.324, 17.419], ["Al", 3.164, 1.614, 18.586], ["Ru", 3.164, 4.19, 18.603], ["Al", 1.055, 5.045, 19.815], ["Ru", 1.055, 2.458, 19.836], ["Al", 3.164, 3.336, 21.036], ["Ru", 3.164, 0.752, 21.038], ["Al", 1.055, 1.604, 22.263], ["Ru", 1.055, 4.191, 22.257]], "upper_crystal": {"fills_the_heights_above_A": 22.866, "vectors_A": [[-4.2186, 0.0, 0.0], [0.0, -5.1668, 0.0], [2.1093, -1.7223, 1.2178]], "atoms_A": [["Ru", 1.055, 2.466, 19.821], ["Al", 1.055, 1.605, 22.257]]}}, "run_times": ["r²SCAN relaxation between two leads, in our DFT code (54 atoms): 11 s on one H200.", "r²SCAN relaxation of a bicrystal and its third vector, in our DFT code, 2 runs (88 to 176 atoms): 117 to 142 s each on 32 vCPUs (AMD EPYC, Intel Xeon).", "r²SCAN relaxation of a bicrystal and its third vector, in our DFT code, 2 runs (88 to 176 atoms): 8 to 10 s each on one H200.", "r²SCAN relaxation between two leads, in our DFT code, 3 runs (54 to 216 atoms): 39 to 139 s each on 32 vCPUs (AMD EPYC).", "r²SCAN transmission in our DFT code, 3 runs (78 to 312 atoms): 55 to 141 s each on one H100.", "PBEsol transmission in our DFT code, 3 runs (78 to 312 atoms): 49 to 170 s each on one H100.", "LAK transmission in our DFT code, 3 runs (78 to 312 atoms): 56 to 227 s each on one H100.", "r²SCAN transmission in our DFT code (78 atoms): 172 s on 32 vCPUs (AMD EPYC).", "PBEsol transmission in our DFT code (78 atoms): 388 s on 32 vCPUs (Intel Xeon).", "LAK transmission in our DFT code (78 atoms): 343 s on 32 vCPUs (Intel Xeon).", "r²SCAN relaxation of a bicrystal and its third vector, in our DFT code, 2 runs (44 atoms): 29 to 69 s each on 16 vCPUs (AMD EPYC)."]}